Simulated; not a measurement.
{"formula": "RbMgScTe3", "space_group": "P2_1/m", "property": "orbital make-up of the electronic states", "method": {"name": "r²SCAN+rVV10, with Löwdin's projections of the states", "program": "our DFT code", "known_error": "In our tests on 61 crystals, our DFT code and VASP agreed within 0.05 eV on a centre and 1 point on a share nine times in ten, but another choice of orbitals often changes a share by 10 to 60% of itself, and typically moves a centre by 0.1 eV, or by 0.3 for an early metal's d and 0.7 for a metal's p."}, "notes": ["Our DFT code projects the states on free atoms' orbitals, made orthogonal by Löwdin's method, and our own script averages over energy, so counts and shares are approximate.", "A shell's centre is the mean energy of the middle 80% of its filled states, over all its element's atoms, and its marks are the means around their 10% and 90% points. Its count includes its share of the bonds, so a formally empty shell has one too.", "Energies are from the valence-band top, and states are counted down to −17 eV. A shell may have gaps between its marks, so its centre is a mean and needn't be a level. Weight in a distant band can pull a mark far out, and the centre too.", "The shares of the highest filled and the lowest empty state are means over any states that are degenerate with them. Those within 0.3 eV can differ, since a flatter band nearby can outweigh that state.", "The rest of the states lies in shells that aren't named, such as most elements' outer s, or in no orbital, as between the atoms. Most metals' empty p shells aren't projected on, so their neighbours' counts and shares take in part of that weight.", "The d shell of Sc is wide enough to take in part of the neighbours' states, so its weight in the filled states can be too high.", "These states are calculated without spin–orbit coupling, which would split Rb 4p and Te 5p.", "The remaining notes are on the crystal's structure and ground state.", "The gap in r²SCAN+rVV10 is typically 20 to 30% too narrow, by our tests.", "With spin–orbit coupling a gap in r²SCAN+rVV10 is usually too narrow, so it needn't be nearer the real one than the gap without."], "structure": {"cell": {"a": 9.478, "b": 4.365, "c": 10.617, "beta": 109.75}, "sites": [["Rb", "2e", 0.2196, 0.25, 0.2481], ["Mg", "2e", 0.0849, 0.25, 0.6139], ["Sc", "2e", 0.6687, 0.25, 0.1291], ["Te", "2e", 0.119, 0.25, 0.8777], ["Te", "2e", 0.5281, 0.25, 0.845], ["Te", "2e", 0.7749, 0.25, 0.4528]], "relaxed_in": "r²SCAN+rVV10", "starting_structure": "a calculated one from the Alexandria database"}, "values": {"filled_shells": {"Rb 4p": {"electrons_per_atom": 6.0, "centre_eV": -11.27, "lower_mark_eV": -11.4, "upper_mark_eV": -10.8}, "Sc 3d": {"electrons_per_atom": 1.6, "centre_eV": -1.86, "lower_mark_eV": null, "upper_mark_eV": -0.9}, "Te 5s": {"electrons_per_atom": 1.8, "centre_eV": -10.38, "lower_mark_eV": -11.1, "upper_mark_eV": -9.1}, "Te 5p": {"electrons_per_atom": 5.0, "centre_eV": -1.93, "lower_mark_eV": -3.4, "upper_mark_eV": -0.8}}, "shares_within_0.3_eV_of_the_valence_band_top_percent": {"Te 5p": 92, "Sc 3d": 5, "the rest": 3}, "shares_within_0.3_eV_of_the_conduction_band_bottom_percent": {"Sc 3d": 83, "Te 5p": 7, "Te 5s": 1, "the rest": 9}, "shares_of_the_highest_filled_state_percent": {"Te 5p": 96, "Sc 3d": 2, "the rest": 2}, "shares_of_the_lowest_empty_state_percent": {"Sc 3d": 80, "Te 5p": 4, "Te 5s": 1, "the rest": 16}}, "ground_state": {"method": "r²SCAN+rVV10", "program": "our DFT code", "energy_above_hull_meV_per_atom": 20, "magnetic_order": "none"}, "notes_on_the_results": {"notes": ["Part of Sc 3d lies far down, among the s bands, which pull its lower mark down to −6.2 eV, so that isn't given as a value.", "The highest energy at which Rb 4p holds most of the states is −11.04 eV, with no empty range between that and the next filled states."]}, "run_times": {"this_property": ["Our DFT code, r²SCAN+rVV10 single point with density of states (12 atoms, 54 k-points, 546-point k-mesh for the density of states): 68 s on 16 vCPUs (Intel Xeon)."]}}